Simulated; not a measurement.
{"formula": "Nd4N2Se3", "space_group": "C2/c", "property": "relaxed structure and formation energy", "method": {"name": "r²SCAN", "program": "our DFT code", "known_error": "On compounds of trivalent lanthanides with 4f in the core in our tests, it missed measured volumes by 1.5% and five formation enthalpies by 0.1 eV per atom on average. Its competing phases and elements may have used any of our builds. Put on one zero, their energies agreed within 0.13 meV per atom in nine of ten, but about one magnetic run in fifty ended in another state."}, "notes": ["A learned potential took the relaxation's first steps, and DFT finished it. No distortion of lower symmetry was looked for, except any that an order of spins or orbitals brings, so the crystal may be unstable against one.", "The hull is built from a list of measured and predicted phases of these elements, in the same method. Most of those were relaxed by a learned potential and then loosely by DFT, which in a few left the potential's cell as it was.", "A label such as Nd1 counts that element's sites, in the structure's order.", "The formation energy is relative to double hcp Nd, N₂ molecules and trigonal Se.", "Nd is calculated as trivalent, with its 4f electrons held in the core, so their moment and levels are left out. Its PAW file is pslibrary's, regenerated with an added f projector that was set by agreement with VASP.", "Holding 4f in the core leaves false steps in formation energy from one lanthanide to the next. The energy above the hull mostly cancels these steps. A frozen 4f shell overstates the lanthanides' contraction. In our r²SCAN tests against measured cells, insulators' volumes were typically 2% too large with Pr or Nd and 1 to 2% too small with Dy to Tm, against 0.5% too large with Y, La or Lu.", "The gap in r²SCAN is typically 20 to 30% too narrow, by our tests."], "structure": {"cell": {"a": 13.135, "b": 10.214, "c": 6.48, "beta": 90.13}, "sites": [["Nd", "8f", 0.1264, 0.1838, 0.4707], ["Nd", "8f", 0.165, 0.4206, 0.9279], ["N", "8f", 0.2057, 0.3763, 0.5849], ["Se", "4e", 0, 0.4038, 0.25], ["Se", "8f", 0.1154, 0.1314, 0.9644]], "relaxed_in": "r²SCAN", "before_relaxation": {"source": "a measured one from the Crystallography Open Database", "space_group": "C2/c", "cell": {"a": 13.005, "b": 10.099, "c": 6.433, "beta": 90.04}, "sites": [["Nd", "8f", 0.1256, 0.1824, 0.4703], ["Nd", "8f", 0.1648, 0.421, 0.9274], ["N", "8f", 0.2054, 0.3765, 0.5861], ["Se", "4e", 0, 0.4034, 0.25], ["Se", "8f", 0.1148, 0.1304, 0.9639]]}}, "values": {"formation_energy_eV_per_atom": -2.008, "energy_above_hull_meV_per_atom": 0, "band_gap_eV": 1.67, "gap_is_direct": false, "least_direct_gap_eV": 1.69, "density_g_per_cm3": 6.43, "volume_Å3_per_atom": 24.15, "magnetic_order_without_4f_moments": "none", "dimensions_of_bonding": 3, "is_polar": false, "nearest_neighbours_Å": {"Nd–N": 2.32, "Nd–Se": 3.01}, "neighbours": {"Nd1": "2 N at 2.32 and 2.34 Å (81° apart) and 5 Se at 3.14 to 3.33 Å", "Nd2": "2 N at 2.33 and 2.37 Å (122° apart) and 4 Se at 3.01 to 3.04 Å [distorted NdN₂Se₄ trigonal prism]", "N": "4 Nd at 2.32 to 2.37 Å", "Se1": "6 Nd (2 at 3.02, 2 at 3.04 and 2 at 3.14 Å)", "Se2": "6 Nd at 3.01 to 3.33 Å"}, "shortest_distances_of_other_pairs_Å": {"Nd–Nd": 3.54}, "lowest_mixture_of_other_formulas": [{"formula": "Nd3NSe3", "space_group": "Pnma", "share_of_atoms": 0.778, "formation_energy_eV_per_atom": -2.091, "structure_is_from": "the Materials Project"}, {"formula": "NdN", "space_group": "Fm-3m", "share_of_atoms": 0.222, "formation_energy_eV_per_atom": -1.59, "structure_is_from": "the Materials Project"}], "energy_above_that_mixture_meV_per_atom": -28}, "measured": ["Measured at an unlisted temperature: a = 13.005 Å, b = 10.099 Å, c = 6.433 Å and β = 90.04° (Lissner and Schleid, Zeitschrift für anorganische und allgemeine Chemie 629, 1027, 2003; COD 1534611). The relaxed volume is 2.9% larger. In the measured cell, the relaxed fractional coordinates put every atom within 0.02 Å of its measured place.", "Measured: volume 23.47 Å³/atom (diffraction)."], "notes_on_the_results": {"notes": ["Through its 2 N and 5 Se, Nd1 shares a face with 1 Nd, edges with 11 Nd, and corners with 6 Nd. Through its 2 N and 4 Se, Nd2 shares edges with 10 Nd, and corners with 6 Nd (Nd–Se–Nd 102 to 173°).", "Another structure of this formula, one built by analogy with a form of Tb₄N₂Se₃, in space group C2/m, lies 5 meV per atom below the crystal, which counts as a tie, and its volume is about 6% larger.", "The relaxed crystal is itself among the listed phases, one from the Materials Project, and the Materials Project or the COD lists a sample in its space group.", "No moments survive from a start with parallel spins.", "The band gap is indirect, from a point near k = (0, 0.61, 0) to a point near k = (0, 0.4, 0). At their nearest, the two edges' k-points lie 0.13 Å⁻¹ apart. The least direct gap lies at a point near k = (0, 0.52, 0). Here k is in the reciprocal axes of the conventional cell."]}, "run_times": {"relaxation_and_ground_state": ["The learned potential PET-OMat, first guess at the structure, which DFT may not use (18 atoms): 10 s on 4 vCPUs (AMD EPYC).", "Our DFT code, r²SCAN single point (18 atoms, 24 k-points, spin-polarised): 27 s on 4 vCPUs (AMD EPYC).", "Our DFT code, r²SCAN single point (18 atoms, 90 k-points): 12 s on 16 vCPUs (AMD EPYC).", "Our DFT code, r²SCAN relaxation (18 atoms, 24 k-points, 5 steps): 7 s on 16 vCPUs (AMD EPYC).", "Our DFT code, r²SCAN single point with band energies, 2 runs (18 atoms, 24 k-points): 8 s (bands at 42 k-points) and 15 s (bands at 66 k-points) on 16 vCPUs (AMD EPYC).", "Together these used 14 vCPU-minutes."]}}